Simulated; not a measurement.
{"subject": "A step of wet etching: the Si–N bond of Si(CH₃)(OH)₂–NHSiH₃, attacked in water by HF with H₃PO₄, with 3 further water molecules", "context": "The cluster is a free molecule that stands for one site of SiCN, with no lattice to hold it. The etchant is met in hot phosphoric acid with a fluoride. Clusters and etchants are crossed systematically, so this needn't be a workable etch, and one step's rate isn't a film's etch rate.", "cluster_smiles": "C[Si:1](O)(O)[NH:2][SiH3]", "etchant_smiles": "[FH:3].OP(O)(O)=O", "numbered_atoms": "1 is the centre, 2 leaves it, and 3 or an atom like it attacks. Protons on N, O, S and halogens are free to move, so the names are of the starting forms.", "total_charge": 0, "method": {"search": "A learned potential (OrbMol-v2), with a correction for the solvent that we fitted to DFT, searched at random for the complexes, intermediates and saddles, with protons passing directly or by way of the other molecules. It kept only paths on which the named etchant breaks the named bond, though a water may bind the centre too, and which leave the cluster's other bonds whole. So an attack by another of the molecules, on another bond or on a capping group may be faster. Most of that search ran on a quicker network that we taught to copy the potential, which then refined the lowest. All structures are closed shells, so no path by way of radicals, or of the solid's own electrons and holes, was searched.", "structures_and_vibrations": "B3LYP-D4 in PySCF, in a C-PCM continuum of water with SMD's radii (but at least 2 Å for metals), then converged the lowest candidates, followed each saddle downhill to both its ends by relaxations in short steps, and gave the vibrations, by differences of its forces. Its basis is def2-SVP on H to F, and def2-TZVP on heavier atoms without the main groups' f functions, with diffuse functions on N, chalcogens and halogens. Every structure, vibration and energy here is from DFT or beyond. ", "energies": "Final energies are single points by PySCF, in the def2-TZVPD basis with density fitting, in SMD's continuum of water at 25 °C, with SMD18's radii for Br and I and at least 2 Å for each metal. Elements past Kr have def2's scalar-relativistic core potentials, and there is no other relativity, no spin–orbit coupling and no counterpoise correction. The second continuum is C-PCM, with 1.2 times the van der Waals radii (1.32 Å for H, and at least 2.4 Å for metals) and no surface tensions. The values in a vacuum are on the same structures. There most ions with two or more negative charges don't bind their last electrons, which only the basis holds in. CCSD(T) is a composite estimate of its basis limit in a vacuum, with ωB97M-V's solvation energy added: Hartree–Fock in quadruple zeta, MP2's correlation extrapolated from triple and quadruple zeta (both by PySCF), and Psi4's DLPNO-CCSD(T) less its local MP2 in triple zeta, with its normal cut-offs, but for a tight one on pairs and looser ones on triples. The bases are jun-cc-pV(n+d)Z for H, B to F and Al to Cl, cc-pwCVnZ for the d block, and aug-cc-pwCVnZ less its highest diffuse shell for the heavier p block, with core potentials from Cu on. The d block's outer cores and the heavier p block's d shells are correlated, and other cores are frozen. On 14 small reactions of ours, the local approximation was 0.014 eV (0.6% of their mean size) from canonical CCSD(T) on average, and at most 0.04 eV (3%), and bound every complex a little too weakly.", "charges_and_bond_orders": "Charges, Wiberg's bond orders (both in intrinsic atomic orbitals) and frontier levels are ωB97M-V's in SMD. Atoms are numbered by their lines in that point's own structure, and angles are in degrees.", "free_energies": "A free energy adds to each method's energy the zero-point and thermal terms of a rigid rotor and harmonic oscillator, with Grimme's free-rotor entropy for soft modes, at 1 mol/L. Each state is the lowest arrangement that was found for it, with no symmetry number or entropy of conformers, so values are for one bond. Changes of conformer and of hydrogen bonds, the moves of protons away from an intermediate's centre or within the reactants' and products' complexes, and a metal's uptake of water are all taken to be fast.", "barriers_and_rates": "The barrier is the largest rise in free energy along the path, from the separate reactants, their complex, or any intermediate that is reached before that rise's top. B3LYP-D4, with estimated thermal terms, judges which minima off the path are so reached. But where such a minimum seemed deep enough to raise the barrier, and its way in lay within about 30 kJ/mol of that top, ωB97M-V at 25 °C settles it for all methods. Every method's barrier is along the path that is lowest by ωB97M-V, which needn't be its own lowest. Rates are Eyring's, with no tunnelling or recrossing. The continuum is that of pure water at 25 °C at every temperature, which is a rough stand-in for a hot or concentrated bath, and its own entropy is counted in the energy. Bringing molecules together costs a gas's entropy here, so a barrier from the separate reactants probably grows too fast with temperature, by roughly 15 kJ/mol in 100 K, and these rates give no reliable activation energy."}, "known_errors": "These calculations missed their check against measurements, in every method. On 31 measured rates of molecules in water, ωB97M-V's barriers are 13 kJ/mol (17%) off on average, which is over a hundredfold in rate. It orders 49 of 53 clearly different pairs of molecules' rates rightly, but its differences are about as far off as the measured ones are large. Against 19 etch rates of Si, Ge and their compounds, each taken as one site's barrier, it's 27 kJ/mol (30%) off, and orders only 16 of 21 clear pairs rightly, so it doesn't predict selectivities. Its 22 activation energies are 30 kJ/mol (51%) too low on average. No molecule tested an oxidation, fluoride's attack on Si, or any bond of Si or Ge but Si–O, and nothing tested HfO₂, ZrO₂, a low-k film or any III–V compound but AlN. For Si–N bonds, ωB97M-V's barriers are 38 kJ/mol (40%) too low on average against six etch rates of silicon nitride, and they wrongly make it faster than silica in dilute HF. In our own tests, three new searches in place of the one, with an earlier and less thorough way of following them up, moved 102 barriers by 4 kJ/mol (6%) on average, 13 of them by over 10, and by at most 26. Converging and vibrating the structures again in a triple-zeta basis on every atom moved 21 smaller cases' barriers by 1.2 kJ/mol (1.4%) on average, and by at most 4. The forces leave out the grid's response. Adding it, on a finer grid, moved 34 structures' free energies by 0.3 kJ/mol on average (0.4% of a typical barrier), and by at most 3.", "separate_reactants": {"about": "The zero of every level is the cluster alone at 1 mol/L, and the etchant together with its waters at 1 mol/L, each in the continuum. That leaves out the coming together of HF and H₃PO₄ from a dilute bath, whose free energy is +3 kJ/mol by ωB97M-V at 1 mol/L, from three waters round each.", "cluster": {"centre": "Si2", "centre's_charge": 1.8, "centre's_neighbours": [{"atoms": "Si2–N5", "group": "NH(Si), which leaves", "length_ang": 1.716, "bond_order": 0.78, "charge": -1.21, "hydrogen_bonds_accepted": 0}, {"atoms": "Si2–C1", "group": "CH₃", "length_ang": 1.847, "bond_order": 0.8, "charge": -0.94, "angle_from_the_leaving_atom": 115}, {"atoms": "Si2–O3", "group": "OH", "length_ang": 1.658, "bond_order": 0.73, "charge": -0.91, "hydrogen_bonds_accepted": 0, "angle_from_the_leaving_atom": 102}, {"atoms": "Si2–O4", "group": "OH", "length_ang": 1.66, "bond_order": 0.74, "charge": -0.91, "hydrogen_bonds_accepted": 0, "angle_from_the_leaving_atom": 112}], "highest_filled_eV": -9.726, "lowest_empty_eV": 0.77, "imaginary_modes_counted_as_real_per_cm": ["8i"]}, "etchant_with_its_waters": {"molecules": "H₃PO₄ + HF + 3 H₂O", "highest_filled_eV": -11.449}}, "mechanism": "associative: the centre takes a new group, and the bond breaks afterwards", "lowest_path_found": [{"point": "the reactants' complex", "molecules": "Si₂CH₁₀NO₂⁺ + H₃PO₄ + F⁻ + 3 H₂O", "free_energy_at_25_C_kJ_per_mol": {"ωB97M-V": 15.8, "PBE0-D3(BJ)": 5.4, "r²SCAN-D4": 3.7, "LC-ωPBE-D3(BJ)": 10.7, "ωB97M-V in C-PCM": 16.4}, "energy_without_thermal_terms_by_ωB97M-V_kJ_per_mol": -58.5, "centre": "Si2", "centre's_charge": 1.8, "centre's_neighbours": [{"atoms": "Si2–N5", "group": "NH₂(Si), which leaves", "length_ang": 1.839, "bond_order": 0.56, "charge": -0.98, "hydrogen_bonds_accepted": 0}, {"atoms": "Si2–C1", "group": "CH₃", "length_ang": 1.833, "bond_order": 0.84, "charge": -0.93, "angle_from_the_leaving_atom": 108}, {"atoms": "Si2–O3", "group": "OH", "length_ang": 1.631, "bond_order": 0.79, "charge": -0.9, "hydrogen_bonds_accepted": 1, "angle_from_the_leaving_atom": 105}, {"atoms": "Si2–O4", "group": "OH", "length_ang": 1.624, "bond_order": 0.82, "charge": -0.91, "hydrogen_bonds_accepted": 0, "angle_from_the_leaving_atom": 106}]}, {"point": "saddle 1", "what": "Between the two ends of its descents, Si2–F7 forms and H28 moves from F7 to O11.", "unstable_mode_per_cm": "230i", "that_mode_mostly_changes": ["F7–H28", "Si2–F7", "O11–H28"], "free_energy_at_25_C_kJ_per_mol": {"ωB97M-V": 35.2, "PBE0-D3(BJ)": 33.6, "r²SCAN-D4": 27.2, "LC-ωPBE-D3(BJ)": 34.8, "ωB97M-V in C-PCM": 34.8}, "energy_without_thermal_terms_by_ωB97M-V_kJ_per_mol": -36.7, "centre": "Si2", "centre's_charge": 1.78, "centre's_neighbours": [{"atoms": "Si2–N5", "group": "NH₂(Si), which leaves", "length_ang": 1.893, "bond_order": 0.5, "charge": -0.95, "hydrogen_bonds_accepted": 0}, {"atoms": "Si2–C1", "group": "CH₃", "length_ang": 1.841, "bond_order": 0.83, "charge": -0.92, "angle_from_the_leaving_atom": 102}, {"atoms": "Si2–O3", "group": "OH", "length_ang": 1.623, "bond_order": 0.82, "charge": -0.92, "hydrogen_bonds_accepted": 0, "angle_from_the_leaving_atom": 97}, {"atoms": "Si2–O4", "group": "OH", "length_ang": 1.658, "bond_order": 0.73, "charge": -0.86, "hydrogen_bonds_accepted": 1, "angle_from_the_leaving_atom": 92}, {"atoms": "Si2–F7", "group": "F", "length_ang": 2.35, "bond_order": 0.17, "charge": -0.63, "hydrogen_bonds_accepted": 1, "angle_from_the_leaving_atom": 169}], "other_changing_bonds": [{"atoms": "F7–H28", "length_ang": 1.231, "bond_order": 0.33}, {"atoms": "O11–H28", "length_ang": 1.128, "bond_order": 0.5}]}, {"point": "intermediate 1", "what": "an adduct", "molecules": "Si₂CH₁₀NO₂F + H₃PO₄ + 3 H₂O", "free_energy_at_25_C_kJ_per_mol": {"ωB97M-V": -6.1, "PBE0-D3(BJ)": -3.2, "r²SCAN-D4": -9.1, "LC-ωPBE-D3(BJ)": -6.8, "ωB97M-V in C-PCM": -1.3}, "energy_without_thermal_terms_by_ωB97M-V_kJ_per_mol": -85.0, "centre": "Si2", "centre's_charge": 1.78, "centre's_neighbours": [{"atoms": "Si2–N5", "group": "NH₂(Si), which leaves", "length_ang": 2.004, "bond_order": 0.41, "charge": -0.95, "hydrogen_bonds_accepted": 0}, {"atoms": "Si2–C1", "group": "CH₃", "length_ang": 1.861, "bond_order": 0.8, "charge": -0.92, "angle_from_the_leaving_atom": 96}, {"atoms": "Si2–O3", "group": "OH", "length_ang": 1.671, "bond_order": 0.73, "charge": -0.91, "hydrogen_bonds_accepted": 0, "angle_from_the_leaving_atom": 85}, {"atoms": "Si2–O4", "group": "OH", "length_ang": 1.702, "bond_order": 0.65, "charge": -0.85, "hydrogen_bonds_accepted": 1, "angle_from_the_leaving_atom": 84}, {"atoms": "Si2–F7", "group": "F", "length_ang": 1.752, "bond_order": 0.47, "charge": -0.62, "hydrogen_bonds_accepted": 1, "angle_from_the_leaving_atom": 170}]}, {"point": "saddle 2", "what": "Between the two ends of its descents, Si2–N5 breaks.", "unstable_mode_per_cm": "151i", "that_mode_mostly_changes": ["Si2–N5"], "free_energy_at_25_C_kJ_per_mol": {"ωB97M-V": -3.0, "PBE0-D3(BJ)": -0.1, "r²SCAN-D4": -6.3, "LC-ωPBE-D3(BJ)": 0.4, "ωB97M-V in C-PCM": 2.2}, "energy_without_thermal_terms_by_ωB97M-V_kJ_per_mol": -77.5, "centre": "Si2", "centre's_charge": 1.82, "centre's_neighbours": [{"atoms": "Si2–N5", "group": "NH₂(Si), which leaves", "length_ang": 2.439, "bond_order": 0.2, "charge": -0.97, "hydrogen_bonds_accepted": 0}, {"atoms": "Si2–C1", "group": "CH₃", "length_ang": 1.847, "bond_order": 0.83, "charge": -0.92, "angle_from_the_leaving_atom": 87}, {"atoms": "Si2–O3", "group": "OH", "length_ang": 1.635, "bond_order": 0.79, "charge": -0.93, "hydrogen_bonds_accepted": 0, "angle_from_the_leaving_atom": 84}, {"atoms": "Si2–O4", "group": "OH", "length_ang": 1.68, "bond_order": 0.68, "charge": -0.85, "hydrogen_bonds_accepted": 1, "angle_from_the_leaving_atom": 78}, {"atoms": "Si2–F7", "group": "F", "length_ang": 1.69, "bond_order": 0.53, "charge": -0.6, "hydrogen_bonds_accepted": 1, "angle_from_the_leaving_atom": 172}], "other_imaginary_modes_counted_as_real_per_cm": ["20i"]}, {"point": "the products' complex", "molecules": "SiCH₅O₂F + H₂PO₄⁻ + SiH₆N⁺ + 3 H₂O", "free_energy_at_25_C_kJ_per_mol": {"ωB97M-V": -51.2, "PBE0-D3(BJ)": -56.1, "r²SCAN-D4": -60.0, "LC-ωPBE-D3(BJ)": -48.8, "ωB97M-V in C-PCM": -49.6}, "energy_without_thermal_terms_by_ωB97M-V_kJ_per_mol": -132.5, "centre": "Si2", "centre's_charge": 1.89, "centre's_neighbours": [{"atoms": "Si2–N5", "group": "NH₃(Si), which leaves", "length_ang": 3.862, "bond_order": 0, "charge": -0.8, "hydrogen_bonds_accepted": 0}, {"atoms": "Si2–C1", "group": "CH₃", "length_ang": 1.835, "bond_order": 0.81, "charge": -0.95}, {"atoms": "Si2–O3", "group": "OH", "length_ang": 1.633, "bond_order": 0.78, "charge": -0.92, "hydrogen_bonds_accepted": 1}, {"atoms": "Si2–O4", "group": "OH", "length_ang": 1.637, "bond_order": 0.76, "charge": -0.91, "hydrogen_bonds_accepted": 1}, {"atoms": "Si2–F7", "group": "F", "length_ang": 1.625, "bond_order": 0.61, "charge": -0.59, "hydrogen_bonds_accepted": 0}]}], "barrier": {"at_25_C_kJ_per_mol": {"ωB97M-V": 35.2, "PBE0-D3(BJ)": 33.6, "r²SCAN-D4": 27.2, "LC-ωPBE-D3(BJ)": 34.8, "ωB97M-V in C-PCM": 34.8}, "range_over_the_methods_kJ_per_mol": 8.0, "that_range_as_percent_of_ωB97M-V's_barrier": 23, "by_ωB97M-V_it_runs": "from the separate reactants to saddle 1", "its_parts_by_ωB97M-V_kJ_per_mol": {"energy_in_a_vacuum": -70.4, "the_continuum": 33.7, "zero_point_energy": 10.8, "thermal_enthalpy": -3.5, "minus_T_times_entropy": 64.6}, "the_same_rise_by_the_structures'_B3LYP-D4_kJ_per_mol": 31.1}, "rates": [{"celsius": 25, "barrier_by_ωB97M-V_kJ_per_mol": 35.2, "log10_of_the_rate_per_second_with_1_mol_per_L_of_etchant_with_its_parts_together": {"ωB97M-V": 6.6, "PBE0-D3(BJ)": 6.9, "r²SCAN-D4": 8.0, "LC-ωPBE-D3(BJ)": 6.7, "ωB97M-V in C-PCM": 6.7}}, {"celsius": 80, "barrier_by_ωB97M-V_kJ_per_mol": 47.4, "log10_of_the_rate_per_second_with_1_mol_per_L_of_etchant_with_its_parts_together": {"ωB97M-V": 5.9, "PBE0-D3(BJ)": 6.1, "r²SCAN-D4": 7.0, "LC-ωPBE-D3(BJ)": 5.9, "ωB97M-V in C-PCM": 5.9}}, {"celsius": 160, "barrier_by_ωB97M-V_kJ_per_mol": 65.2, "log10_of_the_rate_per_second_with_1_mol_per_L_of_etchant_with_its_parts_together": {"ωB97M-V": 5.1, "PBE0-D3(BJ)": 5.3, "r²SCAN-D4": 6.1, "LC-ωPBE-D3(BJ)": 5.1, "ωB97M-V in C-PCM": 5.1}}], "net_reaction": {"about": "That bond's reaction with the neutral reagent, between separate molecules in the continuum with no explicit water, each at 1 mol/L but for water, which is pure. Against eight measured equilibria, ωB97M-V's net reactions are 28 kJ/mol (109%) too favourable for the four in which HF replaces a borate's OH, and 6 (47%) off on average for the rest. Against the NBS tables (Wagman et al., J. Phys. Chem. Ref. Data 11, Suppl. 2, 1982), ωB97M-V in SMD hydrates a lone HF 14 kJ/mol (43%) too weakly, and a water 4 kJ/mol (16%) too strongly, which by itself makes the side with HF too high.", "smiles": "C[Si](O)(O)N[SiH3] + F >> C[Si](O)(O)F + N[SiH3]", "free_energy_at_25_C_kJ_per_mol": {"ωB97M-V": -77.1, "PBE0-D3(BJ)": -72.8, "r²SCAN-D4": -81.3, "LC-ωPBE-D3(BJ)": -72.3, "CCSD(T)": -75.5, "ωB97M-V in C-PCM": -78.0}, "energy_without_thermal_terms_by_ωB97M-V_kJ_per_mol": -72.3}, "starts_in_the_search": 10034, "series": ["Si(OH)₂R–NHSiH₃, in which what changes is the group R on the centre", "Si(CH₃)(OH)₂–NHSiH₃ with each etchant"], "structures_ang": {"the separate cluster": ["C -0.008 -0.549 2.143", "Si 0.574 -0.243 0.418", "O 1.085 1.316 0.178", "O 1.817 -1.319 0.195", "N -0.629 -0.401 -0.797", "Si -1.190 0.758 -1.954", "H 0.818 -0.447 2.865", "H -0.801 0.164 2.418", "H -0.417 -1.569 2.237", "H 1.729 1.692 0.794", "H 2.208 -1.370 -0.691", "H -1.064 -1.321 -0.870", "H -2.268 0.112 -2.743", "H -0.120 1.199 -2.888", "H -1.734 1.979 -1.305"], "the reactants' complex": ["C -2.382 0.698 2.366", "Si -0.810 0.253 1.537", "O 0.106 1.514 1.055", "O 0.062 -0.780 2.437", "N -1.213 -0.648 -0.015", "Si -1.880 -2.338 0.048", "F -0.376 2.593 -1.197", "O 1.235 -0.929 -1.301", "P 1.813 0.126 -2.192", "O 2.392 -0.449 -3.552", "O 3.012 0.878 -1.525", "O 0.784 1.146 -2.738", "O -2.682 1.287 -1.445", "O 2.258 -1.597 1.132", "O 2.864 1.130 1.012", "H -2.174 1.262 3.290", "H -2.994 1.331 1.705", "H -2.964 -0.199 2.629", "H -0.086 1.996 0.190", "H 0.902 -1.151 2.048", "H -1.851 -0.027 -0.581", "H -2.989 -2.334 1.020", "H -0.771 -3.210 0.474", "H -2.341 -2.653 -1.317", "H 0.288 1.787 -2.047", "H -0.321 -0.697 -0.577", "H 3.044 -1.163 -3.443", "H 2.967 0.997 -0.499", "H -1.920 1.915 -1.403", "H -3.381 1.695 -0.912", "H 2.632 -2.487 1.219", "H 1.975 -1.496 0.190", "H 1.913 1.368 1.120", "H 2.891 0.184 1.270"], "saddle 1": ["C -2.589 -1.345 -1.825", "Si -1.208 -0.555 -0.899", "O -1.182 -0.780 0.708", "O 0.185 -0.175 -1.713", "N -1.763 1.255 -0.854", "Si -1.513 2.285 -2.332", "F -0.109 -2.630 -0.987", "O 0.955 -1.559 2.068", "P 2.241 -1.842 1.346", "O 3.111 -0.571 1.094", "O 2.018 -2.621 0.033", "O 3.269 -2.676 2.228", "O 2.027 1.307 -0.237", "O -0.065 2.354 1.184", "O 0.325 0.779 3.350", "H -2.479 -2.436 -1.866", "H -3.543 -1.104 -1.329", "H -2.635 -0.954 -2.854", "H -0.394 -1.146 1.189", "H 0.684 -0.948 -2.023", "H -1.240 1.696 -0.059", "H -1.825 1.460 -3.513", "H -0.111 2.735 -2.307", "H -2.447 3.423 -2.212", "H 2.948 -3.555 2.496", "H -0.117 3.287 1.441", "H 2.657 0.202 0.570", "H 0.992 -2.637 -0.437", "H 1.363 1.791 0.313", "H 1.464 0.826 -0.883", "H 0.039 1.838 2.028", "H -2.749 1.289 -0.563", "H 1.064 1.075 3.903", "H 0.628 -0.068 2.944"], "intermediate 1": ["C -1.557 -0.143 -3.510", "Si -0.870 -0.740 -1.886", "O -1.900 -1.381 -0.737", "O 0.776 -0.472 -1.551", "N -1.141 0.992 -0.915", "Si -0.083 2.379 -1.347", "F -0.467 -2.337 -2.483", "O -0.461 0.177 1.815", "P 0.676 -0.783 1.951", "O 0.235 -2.281 1.847", "O 1.407 -0.719 3.327", "O 1.798 -0.533 0.870", "O 0.691 -3.640 -0.312", "O -0.163 2.727 2.753", "O 1.754 1.621 4.316", "H -2.240 -0.903 -3.921", "H -2.103 0.809 -3.439", "H -0.739 -0.012 -4.236", "H -2.042 -2.336 -0.815", "H 1.366 -1.095 -2.004", "H -1.008 0.768 0.091", "H 0.231 2.310 -2.788", "H 1.132 2.295 -0.516", "H -0.825 3.625 -1.050", "H 1.442 -0.453 -0.068", "H 0.186 3.299 2.053", "H 0.406 -2.781 0.974", "H 0.351 -4.543 -0.213", "H 0.274 -3.292 -1.129", "H 1.567 0.219 3.720", "H -0.307 1.847 2.325", "H -2.132 1.242 -1.005", "H 1.114 2.161 3.781", "H 2.633 1.972 4.102"], "saddle 2": ["C -1.746 -0.132 -3.263", "Si -0.840 -0.843 -1.819", "O -1.690 -1.169 -0.461", "O 0.810 -0.588 -1.630", "N -0.783 1.421 -0.915", "Si 0.311 2.565 -1.684", "F -0.662 -2.431 -2.371", "O -0.355 -0.626 1.800", "P 1.105 -0.960 1.848", "O 1.397 -2.491 1.719", "O 1.823 -0.594 3.177", "O 1.912 -0.194 0.728", "O 0.362 -3.929 -0.173", "O -1.051 1.854 2.777", "O 1.352 1.764 4.030", "H -2.393 -0.905 -3.705", "H -2.365 0.735 -2.998", "H -1.026 0.183 -4.035", "H -1.279 -0.948 0.413", "H 1.365 -1.286 -2.014", "H -0.557 1.267 0.071", "H 0.258 2.367 -3.150", "H 1.674 2.307 -1.174", "H -0.062 3.973 -1.388", "H 1.517 -0.282 -0.192", "H -1.121 2.471 2.033", "H 0.952 -2.998 0.955", "H -0.372 -4.459 0.176", "H -0.006 -3.475 -0.957", "H 1.669 0.368 3.524", "H -0.885 0.973 2.365", "H -1.767 1.700 -0.945", "H 0.481 1.949 3.588", "H 1.973 2.414 3.667"], "the products' complex": ["C 3.051 0.410 1.470", "Si 1.517 1.410 1.355", "O 1.169 1.711 -0.212", "O 0.225 0.806 2.159", "N 0.765 -0.651 -1.823", "Si 1.204 -0.803 -3.574", "F 1.762 2.832 2.103", "O -3.274 -0.217 1.046", "P -2.183 -1.081 0.274", "O -2.961 -2.457 0.020", "O -0.985 -1.312 1.168", "O -1.903 -0.504 -1.088", "O 1.187 -2.618 0.164", "O -1.345 2.212 -0.875", "O -2.200 2.087 1.831", "H 3.877 0.899 0.931", "H 2.886 -0.583 1.023", "H 3.350 0.272 2.521", "H -2.932 0.665 1.382", "H -0.209 -0.028 1.804", "H 1.088 -1.450 -1.226", "H 0.639 0.382 -4.247", "H 2.677 -0.836 -3.640", "H 0.593 -2.061 -4.043", "H -1.319 1.771 2.138", "H -1.602 1.275 -1.046", "H -3.138 -2.973 0.825", "H 0.932 -3.518 -0.087", "H 0.232 1.981 -0.463", "H 0.379 -2.228 0.584", "H -1.759 2.405 -0.009", "H 1.134 0.211 -1.374", "H -2.582 2.600 2.560", "H -0.276 -0.609 -1.651"]}, "run_times": ["search by a learned potential (OrbMol-v2) plus a model of solvation (34 atoms): 866 s on 32 vCPUs (AMD EPYC).", "convergence of saddles, with the descents to their ends, by B3LYP-D4 in C-PCM water, in PySCF, 2 runs (34 atoms): 1,389 to 1,670 s each on 16 vCPUs (AMD EPYC, Intel Xeon).", "relaxation of the lowest candidates by B3LYP-D4 in C-PCM water, in PySCF, 3 runs (34 atoms): 890 to 1,088 s each on 16 vCPUs (AMD EPYC, Intel Xeon).", "vibrations by B3LYP-D4 in C-PCM water, in PySCF, 5 runs (34 atoms): 1,098 to 2,335 s each on 32 vCPUs (AMD EPYC, Intel Xeon).", "def2-TZVPD single points in PySCF, in four functionals in SMD water, and in ωB97M-V also in C-PCM and a vacuum, 5 runs (34 atoms): 1,212 to 1,349 s each on 8 vCPUs (AMD EPYC, Intel Xeon).", "search by a learned potential (OrbMol-v2) plus a model of solvation, 3 runs (15 to 19 atoms): 196 to 689 s each on 16 vCPUs (AMD EPYC, Intel Xeon).", "relaxation of the lowest candidates by B3LYP-D4 in C-PCM water, in PySCF, 4 runs (2 to 15 atoms): 12 to 168 s each on 4 vCPUs (AMD EPYC).", "vibrations by B3LYP-D4 in C-PCM water, in PySCF, 3 runs (15 to 19 atoms): 146 to 307 s each on 16 vCPUs (AMD EPYC, Intel Xeon).", "relaxation of the lowest candidates by B3LYP-D4 in C-PCM water, in PySCF, 2 runs (19 atoms): 194 to 320 s each on 8 vCPUs (AMD EPYC, Intel Xeon).", "def2-TZVPD single points in PySCF, in four functionals in SMD water, and in ωB97M-V also in C-PCM and a vacuum, 6 runs (2 to 19 atoms): 11 to 429 s each on 4 vCPUs (AMD EPYC).", "search by a learned potential (OrbMol-v2) plus a model of solvation, 3 runs (2 to 10 atoms): 11 to 195 s each on 4 vCPUs (AMD EPYC).", "vibrations by B3LYP-D4 in C-PCM water, in PySCF, 3 runs (2 to 10 atoms): 7 to 127 s each on 4 vCPUs (AMD EPYC, Intel Xeon)."]}